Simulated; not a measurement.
{"series": "Defects on In's site in InN, at a charge of −1, as scatterers of heat", "what_changes": "the guest", "about": "These values are gathered from the members' own records, and the series may have further members that aren't given here. A pair of members is compared in the methods that have both. The methods disagree on it if two put it in opposite orders, each by more than any stated margin, and it's otherwise too close to tell if one is within that margin. Signs are counted likewise. A percentage is null where the mean size is within the margin. Agreement between methods doesn't show that they're right.", "quantities": [{"quantity": "the thermal resistivity that 1e20 defects per cm³ add at 300 K, in m K/kW", "methods_and_checks": ["Each value is from VASP's force constants in that method, our T-matrix for one defect, and phono3py's Boltzmann equation, with our own sum over the three lowest branches. HSE06 and PBEsol take part of their force constants from r²SCAN, so the three aren't independent. Scattering by free carriers is left out, and for dopants that give them the measured added resistivity is typically four times r²SCAN's. For other impurities r²SCAN's is typically off by a factor of 1.6, either way. Both missed our pass mark of 1.5. Defects nearly always lower the conductivity, so the tally of signs says little here."], "members": [{"member": "Mg", "r²SCAN": 6.9, "HSE06": 6.43, "PBEsol": 7.0}, {"member": "Zn", "r²SCAN": 3.18, "HSE06": 2.84, "PBEsol": 3.29}], "agreement": {"all methods": {"on_each_member's_sign": {"agree": 2, "disagree": 0}, "on_each_pair's_order": {"agree": 1, "disagree": 0}}, "HSE06 against r²SCAN": {"on_each_member's_sign": {"agree": 2, "disagree": 0}, "on_each_pair's_order": {"agree": 1, "disagree": 0}, "mean_difference": -0.405, "mean_absolute_difference_as_percent_of_the_mean_size": 8.0, "mean_absolute_difference_in_changes_between_members_as_percent_of_their_mean_size": 3.5}, "PBEsol against r²SCAN": {"on_each_member's_sign": {"agree": 2, "disagree": 0}, "on_each_pair's_order": {"agree": 1, "disagree": 0}, "mean_difference": 0.105, "mean_absolute_difference_as_percent_of_the_mean_size": 2.1, "mean_absolute_difference_in_changes_between_members_as_percent_of_their_mean_size": 0.3}}}, {"quantity": "the fall in the conductivity, as a mean over directions, at 300 K with 1e20 defects per cm³, in per cent", "methods_and_checks": ["Each value is from VASP's force constants in that method, our T-matrix for one defect, and phono3py's Boltzmann equation, with our own sum over the three lowest branches. HSE06 and PBEsol take part of their force constants from r²SCAN, so the three aren't independent. Scattering by free carriers is left out, and for dopants that give them the measured added resistivity is typically four times r²SCAN's. For other impurities r²SCAN's is typically off by a factor of 1.6, either way. Both missed our pass mark of 1.5. Defects nearly always lower the conductivity, so the tally of signs says little here."], "members": [{"member": "Mg", "r²SCAN": 44.0, "HSE06": 45.1, "PBEsol": 43.2}, {"member": "Zn", "r²SCAN": 26.6, "HSE06": 26.6, "PBEsol": 26.3}], "agreement": {"margin": 1.0, "all methods": {"on_each_member's_sign": {"agree": 2, "disagree": 0}, "on_each_pair's_order": {"agree": 1, "disagree": 0}}, "HSE06 against r²SCAN": {"on_each_member's_sign": {"agree": 2, "disagree": 0}, "on_each_pair's_order": {"agree": 1, "disagree": 0}, "mean_difference": 0.55, "mean_absolute_difference_as_percent_of_the_mean_size": 1.6, "mean_absolute_difference_in_changes_between_members_as_percent_of_their_mean_size": 6.3}, "PBEsol against r²SCAN": {"on_each_member's_sign": {"agree": 2, "disagree": 0}, "on_each_pair's_order": {"agree": 1, "disagree": 0}, "mean_difference": -0.55, "mean_absolute_difference_as_percent_of_the_mean_size": 1.6, "mean_absolute_difference_in_changes_between_members_as_percent_of_their_mean_size": 2.9}}}, {"quantity": "the guest's mean stiffness against being moved alone, as a change in per cent from that of the atom that it replaces", "methods_and_checks": ["Each value is from VASP's force constants in that method, our T-matrix for one defect, and phono3py's Boltzmann equation, with our own sum over the three lowest branches. HSE06 and PBEsol take part of their force constants from r²SCAN, so the three aren't independent. Scattering by free carriers is left out, and for dopants that give them the measured added resistivity is typically four times r²SCAN's. For other impurities r²SCAN's is typically off by a factor of 1.6, either way. Both missed our pass mark of 1.5."], "members": [{"member": "Mg", "r²SCAN": -31.0, "HSE06": -33.0, "PBEsol": -31.0}, {"member": "Zn", "r²SCAN": -45.0, "HSE06": -47.0, "PBEsol": -44.0}], "agreement": {"margin": 2.0, "all methods": {"on_each_member's_sign": {"agree": 2, "disagree": 0}, "on_each_pair's_order": {"agree": 1, "disagree": 0}}, "HSE06 against r²SCAN": {"on_each_member's_sign": {"agree": 2, "disagree": 0}, "on_each_pair's_order": {"agree": 1, "disagree": 0}, "mean_difference": -2.0, "mean_absolute_difference_as_percent_of_the_mean_size": 5.3, "mean_absolute_difference_in_changes_between_members_as_percent_of_their_mean_size": 0.0}, "PBEsol against r²SCAN": {"on_each_member's_sign": {"agree": 2, "disagree": 0}, "on_each_pair's_order": {"agree": 1, "disagree": 0}, "mean_difference": 0.5, "mean_absolute_difference_as_percent_of_the_mean_size": 1.3, "mean_absolute_difference_in_changes_between_members_as_percent_of_their_mean_size": 7.1}}}]}